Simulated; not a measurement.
{"formula": "Ta3Mo", "space_group": "Pmma", "property": "relaxed structure and formation energy", "method": {"name": "r²SCAN", "program": "dft", "known_error": "On alloys and other crystals with few anions or none in our tests, it missed measured formation enthalpies by 0.05 eV per atom and volumes by 1.5% on average. Its competing phases and elements may have used any of our builds. Put on one zero, their energies agreed within 0.13 meV per atom in nine of ten, but about one magnetic run in fifty ended in another state."}, "notes": ["A learned potential took the relaxation's first steps, and DFT finished it. No distortion of lower symmetry was looked for, except any that an order of spins or orbitals brings, so the crystal may be unstable against one.", "The values with spin–orbit coupling rest on a further run, with no atom moved. All the others leave it out.", "The hull is built from a list of measured and predicted phases of these elements, in the same method. Most of those were relaxed by a learned potential and then loosely by DFT, which in a few left the potential's cell as it was.", "In our tests the cohesive energies of 22 transition metals missed by 0.4 eV per atom on average, and a compound carries its elements' errors in proportion.", "The states at the Fermi level are averaged over about 0.1 eV.", "A label such as Ta1 counts that element's sites, in the structure's order.", "The formation energy is relative to bcc Ta and bcc Mo."], "values": {"formation_energy_eV_per_atom": -0.108, "energy_above_hull_meV_per_atom": 17, "cohesive_energy_eV_per_atom": 7.48, "band_gap_eV": 0.0, "states_at_fermi_level_per_eV_per_atom": 0.86, "unenhanced_sommerfeld_coefficient_mJ_per_K2_per_mol_of_atoms": 2.03, "density_g_per_cm3": 15.28, "volume_Å3_per_atom": 17.35, "magnetic_order": "none", "formation_energy_with_spin_orbit_eV_per_atom": -0.112, "band_gap_with_spin_orbit_eV": 0.0, "states_at_fermi_level_with_spin_orbit_per_eV_per_atom": 0.88, "dimensions_of_bonding": 3, "is_polar": false, "nearest_neighbours_Å": {"Ta–Mo": 2.73, "Ta–Ta": 2.83}, "neighbours": {"Ta1": "6 Mo (2 at 2.77 and 4 at 2.83 Å) and 8 Ta at 2.92 to 3.25 Å", "Ta2": "2 Mo at 2.73 Å and 12 Ta (6 at 2.83 to 2.87 and 6 at 3.24 to 3.42 Å)", "Ta3": "12 Ta at 2.83 to 3.25 Å and 2 Mo at 3.30 Å", "Mo": "10 Ta (8 at 2.73 to 2.83 and 2 at 3.30 Å) and 4 Mo (2 at 3.25 and 2 at 3.27 Å)"}, "lowest_mixture_of_other_formulas": [{"formula": "Ta5Mo2", "space_group": "C2/m", "share_of_atoms": 0.875, "formation_energy_eV_per_atom": -0.141, "structure_is_from": "Alexandria"}, {"formula": "Ta", "space_group": "P-42_1m", "share_of_atoms": 0.125, "formation_energy_eV_per_atom": -0.01, "lies_below_the_elements_reference": true, "structure_is_from": "the Materials Project"}], "energy_above_that_mixture_meV_per_atom": 17}, "structure": {"cell": {"a": 4.629, "b": 3.248, "c": 9.232}, "sites": [["Ta", "2e", 0.25, 0, 0.1174], ["Ta", "2e", 0.25, 0, 0.6367], ["Ta", "2f", 0.25, 0.5, 0.3798], ["Mo", "2f", 0.25, 0.5, 0.8746]], "relaxed_in": "r²SCAN", "before_relaxation": {"source": "a calculated one from the Alexandria database", "space_group": "Pmma", "cell": {"a": 4.647, "b": 3.259, "c": 9.261}, "sites": [["Ta", "2e", 0.25, 0, 0.118], ["Ta", "2e", 0.25, 0, 0.6353], ["Ta", "2f", 0.25, 0.5, 0.3785], ["Mo", "2f", 0.25, 0.5, 0.8749]]}}, "notes_on_the_results": {"notes": ["Another structure of this formula, one from Alexandria in space group Immm, lies 9 meV per atom below the crystal. That structure has a formation energy of −0.117 eV per atom and 17.3 Å³ per atom, and is listed with 4 atoms in its primitive cell. On its own mesh of k-points, that structure's gap is zero in r²SCAN.", "No lower state came from starting with parallel or opposed spins."]}, "run_times": {"relaxation_and_ground_state": ["The learned potential PET-MAD, first guess at the structure, which DFT may not use (8 atoms): 13 s on 4 vCPUs (AMD EPYC).", "r²SCAN single point, 19 runs (8 atoms): from 9 s (240 k-points, light settings) to 42 s (240 k-points, spin-polarised, light settings) on 4 vCPUs (Intel Xeon), summing to 8.0 min.", "r²SCAN single point, 2 runs (16 atoms, spin-polarised, light settings): 20 s (120 k-points) and 23 s (112 k-points) on 16 vCPUs (Intel Xeon).", "r²SCAN relaxation, 2 runs (8 atoms): 11 s (270 k-points, 6 steps) and 15 s (616 k-points, 5 steps) on 16 vCPUs (Intel Xeon).", "r²SCAN single point with band energies (8 atoms, 324 k-points, bands at 269 k-points): 8 s on 16 vCPUs (Intel Xeon).", "r²SCAN single point with density of states (8 atoms, 180 k-points, 1,440-point k-mesh for the density of states): 15 s on 16 vCPUs (Intel Xeon).", "r²SCAN+SOC single point with density of states (8 atoms, 180 k-points, 1,440-point k-mesh for the density of states): 28 s on 16 vCPUs (Intel Xeon).", "Together these used 65 vCPU-minutes."]}}